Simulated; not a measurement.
{"formula": "Hg3CdS4", "space_group": "I-42m", "property": "spin–orbit splittings at the band edges", "method": {"name": "r²SCAN with spin–orbit coupling", "program": "dft", "known_error": "In our tests on 11 semiconductors with no atom heavier than tellurium, r²SCAN's split-off energies were typically 5% under the measured ones (in Carrier and Wei, arXiv:cond-mat/0403409), while its gaps are usually too narrow, and its spin splittings have had only one test against measurement (Sakano et al., arXiv:1205.3005)."}, "notes": ["The bands, and so the gap, were made self-consistent with spin–orbit coupling, with no atom moved.", "The remaining notes are on the crystal's structure and ground state.", "The ground state's two gaps alone don't show whether spin–orbit coupling has inverted the bands."], "caution": "Some of these results are doubtful; see the notes after them.", "values": {"r²SCAN_gap_without_the_coupling_eV": 0.24, "r²SCAN_gap_with_the_coupling_eV": 0.18, "valence_top_at": "Γ", "conduction_bottom_at": "Γ", "valence_split_off_energy_eV": 0.072, "valence_spin_splitting_meV": 0, "valence_spin_splitting_coefficient_α_eV_Å": "under 0.05", "conduction_spin_splitting_meV": 0, "conduction_spin_splitting_coefficient_α_eV_Å": "under 0.05"}, "structure": {"cell": {"a": 5.885, "c": 11.762}, "sites": [["Hg", "2a", 0, 0, 0], ["Hg", "4d", 0, 0.5, 0.25], ["Cd", "2b", 0, 0, 0.5], ["S", "8i", 0.2484, 0.2484, 0.3758]], "relaxed_in": "r²SCAN+rVV10", "starting_structure": "a calculated one from the Alexandria database"}, "ground_state": {"method": "r²SCAN+rVV10", "program": "dft", "energy_above_hull_meV_per_atom": 35, "magnetic_order": "none"}, "notes_on_the_results": {"notes": ["In so narrow a gap the coupling may have inverted the bands, which this calculation doesn't check.", "Without the coupling, the valence edge at Γ has three levels within 1.0 meV. With it, the second pair of levels there lies 72 meV lower than the first, and the third 73 meV lower. That fits one threefold level which the crystal field has split, with a split-off energy of 72 meV, though the levels' orbitals weren't examined. The coupling has the reverse of its sign in p orbitals, so papers often give this energy a minus sign.", "Without the coupling, the conduction edge isn't a threefold level that lies clear of the other bands, so it gets no split-off energy.", "Spins at the valence edge: the band's two branches lie within 1 meV of each other. Near Γ they have no splitting that is linear in k, or one with a coefficient under 0.05 eV Å.", "Spins at the conduction edge: the band's two branches lie within 1 meV of each other. Near Γ they have no splitting that is linear in k, or one with a coefficient under 0.05 eV Å.", "The remaining notes are on the crystal's structure and ground state.", "In r²SCAN+rVV10, a gap as narrow as this crystal's is often half the real one, or less."]}, "run_times": {"this_property": ["r²SCAN single point, 2 runs (8 atoms): 7 s (200 k-points) and 13 s (75 k-points) on 4 vCPUs.", "r²SCAN single point with band energies, 2 runs (8 atoms, 147 k-points): 13 s (bands at 3 k-points) and 22 s (bands at 70 k-points) on 4 vCPUs.", "r²SCAN+SOC single point with band energies (8 atoms, 75 k-points, with a search for the band edges): 45 s on 16 vCPUs (AMD EPYC).", "Together these used 16 vCPU-minutes."]}}